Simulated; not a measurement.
{"formula": "C16H14N2OS2", "space_group": "C2", "property": "effective masses", "method": {"name": "r²SCAN+rVV10 without spin–orbit coupling or phonons, as the bare bands' conductivity masses, averaged over each edge's carriers at 300 K", "program": "The DFT code and BoltzTraP2 26.3.1"}, "notes": ["A carrier's mass is the harmonic mean over directions.", "The distance to the next band is the least at one k-point, among the states within 0.1 eV of the edge.", "A density-of-states mass gives the effective density of states at 300 K, and can lie under the conductivity mass where a band isn't parabolic.", "Coordinates of k are in the reciprocal axes of the conventional cell.", "The remaining notes are on the crystal's structure and ground state.", "In a crystal of molecules, the gap in r²SCAN+rVV10 was typically 35 to 45% narrower than by G₀W₀ in our tests."], "values": {"electron_mass_mₑ": 12, "electron_masses_by_direction_mₑ": {"at 6° from the normal to the ab plane": 5.4, "at 6° from a": 22, "along b": 42}, "electron_density_of_states_mass_mₑ": 7.4, "effective_density_of_conduction_states_at_300_K_per_cm3": 5.1e+20, "conduction_bottom_at": "zone-boundary point k = (1, 0, −0.5)", "distance_to_the_next_conduction_band_eV": 0.0, "hole_mass_mₑ": 31, "hole_masses_by_direction_mₑ": {"along [10−1]": 18, "along b": 45, "at 26° from the normal to the ab plane": 49}, "hole_density_of_states_mass_mₑ": 11, "effective_density_of_valence_states_at_300_K_per_cm3": 8.6e+20, "valence_top_at": "zone-boundary point k = (0, 0, 0.5)", "distance_to_the_next_valence_band_eV": 0.01}, "structure": {"cell": {"a": 15.82, "b": 10.487, "c": 9.698, "beta": 107.09}, "sites": [["C", "4c", -0.0101, 0, 0.2863], ["C", "4c", 0.0331, 0.4237, 0.6988], ["C", "4c", 0.0515, 0.9189, 0.233], ["C", "4c", 0.0678, 0.7915, 0.2756], ["C", "4c", 0.1021, 0.3365, 0.7593], ["C", "4c", 0.0948, 0.9696, 0.1386], ["C", "4c", 0.1251, 0.7175, 0.226], ["C", "4c", 0.1275, 0.2591, 0.6583], ["C", "4c", 0.1385, 0.3342, 0.9075], ["C", "4c", 0.1537, 0.8975, 0.0906], ["C", "4c", 0.1695, 0.7699, 0.1342], ["C", "4c", 0.1891, 0.6014, 0.6261], ["C", "4c", 0.2099, 0.2602, -0.0107], ["C", "4c", 0.2321, 0.6906, 0.0858], ["C", "4c", 0.2273, 0.3969, 0.3776], ["C", "4c", 0.2311, 0.2554, 0.1383], ["H", "4c", 0.0616, 0.0413, 0.8039], ["H", "4c", 0.0259, 0.0791, 0.3511], ["H", "4c", 0.0343, 0.7496, 0.3474], ["H", "4c", 0.0427, 0.9458, 0.6479], ["H", "4c", 0.0819, 0.0677, 0.1032], ["H", "4c", 0.1087, 0.3984, 0.9678], ["H", "4c", 0.1365, 0.6187, 0.2582], ["H", "4c", 0.1249, 0.5793, 0.5507], ["H", "4c", 0.1869, 0.9403, 0.0187], ["H", "4c", 0.2295, 0.6517, 0.5702], ["H", "4c", 0.1801, 0.4465, 0.4203], ["H", "4c", 0.2333, 0.9651, 0.6615], ["H", "4c", 0.2229, 0.5144, 0.6741], ["H", "4c", 0.232, 0.8352, 0.5391], ["O", "4c", 0.2401, 0.5756, 0.106], ["N", "4c", 0.0228, 0.4962, 0.3507], ["N", "4c", 0.1464, 0.1981, 0.5721], ["S", "4c", 0.166, 0.6962, 0.7661], ["S", "4c", 0.1573, 0.3095, 0.2265]], "relaxed_in": "r²SCAN+rVV10", "starting_structure": "a measured one from the Crystallography Open Database"}, "ground_state": {"method": "r²SCAN+rVV10", "program": "dft", "energy_above_hull_meV_per_atom": 270, "magnetic_order": "none"}, "notes_on_the_results": {"notes": ["The remaining notes are on the crystal's structure and ground state.", "Its volume ends 7% smaller than in the measured structure from which it began. The calculation leaves out thermal and zero-point expansion."], "on_the_method": {"known_error": "We have no test on crystals of molecules or on bands as narrow as its electrons' and holes', whose masses depend strongly on the functional, and whose real carriers often hop as small polarons."}}, "run_times": {"this_property": ["r²SCAN+rVV10 single point with band energies, 4 runs (70 atoms, 18 k-points): from 33 s (bands at 25 k-points) to 4.5 min (bands at 320 k-points) on 16 vCPUs (Intel Xeon), summing to 10 min.", "BoltzTraP2, band interpolation and Boltzmann transport (70 atoms, 5 bands, 131 irreducible k-points): 4 s on 4 vCPUs (AMD EPYC).", "Together these used 2.8 vCPU-hours."]}}